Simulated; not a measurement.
{"formula": "CsRbFeBr4", "space_group": "P-1", "property": "band gap", "method": {"name": "HSE06, without phonons or spin–orbit coupling", "program": "dft", "known_error": "In our tests on 44 magnetic insulators of 3d metals, HSE06 missed the measured gap, mostly an edge of absorption, by 0.7 eV on average, and was usually too wide."}, "notes": ["Whether the gap is direct is judged in the zone of the magnetic cell, which is twice as large as the crystal's primitive cell and folds its bands.", "Excitations within a partly filled d shell can absorb light far below this gap.", "The remaining notes are on the crystal's structure and ground state.", "r²SCAN+U+rVV10 can choose the wrong magnetic order, or give one to a crystal that really has none.", "With a U, an order of the d orbitals can distort a crystal far more than it really does."], "values": {"band_gap_eV": 3.57, "gap_type": "direct", "least_direct_gap_eV": 3.57, "sizes_of_the_largest_moments_within_atomic_spheres_μB": {"Fe": 3.52}}, "structure": {"cell": {"a": 6.861, "b": 7.57, "c": 10.039, "alpha": 90.29, "beta": 106.86, "gamma": 90.38}, "sites": [["Cs", "2i", 0.2339, 0.2484, 0.4049], ["Rb", "2i", 0.3349, 0.7447, 0.0312], ["Fe", "2i", 0.1051, 0.247, 0.7818], ["Br", "2i", 0.1845, 0.2493, 0.0391], ["Br", "2i", 0.2523, 0.7472, 0.3515], ["Br", "2i", 0.272, 0.5101, 0.7227], ["Br", "2i", 0.2788, 0.988, 0.728]], "relaxed_in": "r²SCAN+U+rVV10 (U = 2.5 eV on Fe)", "starting_structure": "a calculated one from the Alexandria database"}, "ground_state": {"method": "r²SCAN+U+rVV10", "program": "dft", "energy_above_hull_meV_per_atom": 21, "band_gap_eV": 2.88, "magnetic_order": "antiferromagnetic"}, "notes_on_the_results": {"notes": ["The remaining notes are on the crystal's structure and ground state.", "The crystal's relaxation began in space group P2_1/m with 14 atoms in the primitive cell, and didn't keep that symmetry."]}, "run_times": {"this_property": ["HSE06 single point with band energies (28 atoms, 8 k-points, bands at 4 k-points, spin-polarised): 64 s on 32 vCPUs (Intel Xeon)."]}}